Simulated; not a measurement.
{"formula": "Ba2Zn4Sn3Bi", "space_group": "P-4m2", "property": "Bader charges", "method": {"name": "r²SCAN, with Bader's analysis of the density", "program": "our DFT code", "known_error": "In our tests on over 100 crystals, our DFT code's and VASP's mean charges of an element differed by 0.01 e in the median, and by about 0.3 e at most, in perchlorates, where our DFT code's match a calculation with all the electrons."}, "notes": ["Sites are numbered by element in the order of the structure's list, and are given only where an element's atoms differ by 0.05 e or more.", "A Bader charge is not an oxidation state: in a salt it's usually smaller, and in an alloy it also counts how the atoms share the space.", "Our own script averages the atoms' charges, and gives any maximum of the density on a bond between two like atoms of a non-metal or metalloid to those atoms.", "Electrons between the atoms, as in an electride, count as an atom's unless the density has a maximum there.", "The values leave out spin–orbit coupling.", "The remaining notes are on the crystal's structure and ground state.", "r²SCAN puts grey tin, the reference for Sn, about 0.1 eV per atom too far below white tin, the metal (against the real difference in Mehl et al., arXiv:2010.07168). So a metal's formation energy can be about 0.1 eV too high for each Sn atom, as our fit to measured intermetallics also finds, with a wide scatter. That changes its energy above the hull only where elemental Sn is a competing phase."], "structure": {"cell": {"a": 4.871, "c": 11.118}, "sites": [["Ba", "2g", 0, 0.5, 0.2379], ["Zn", "1a", 0, 0, 0], ["Zn", "1b", 0.5, 0.5, 0], ["Zn", "2g", 0, 0.5, 0.6367], ["Sn", "1c", 0.5, 0.5, 0.5], ["Sn", "2g", 0, 0.5, 0.8753], ["Bi", "1d", 0, 0, 0.5]], "relaxed_in": "r²SCAN", "starting_structure": "a calculated one from the Alexandria database"}, "values": {"mean_charges_e": {"Ba": 1.27, "Zn": -0.07, "Sn": -0.59, "Bi": -0.48}, "charges_of_unlike_sites_e": {"Sn1": -0.43, "Sn2": -0.67}, "mean_basin_volumes_Å3": {"Ba": 28.1, "Zn": 19.8, "Sn": 31.7, "Bi": 33.2}}, "ground_state": {"method": "r²SCAN", "program": "our DFT code", "energy_above_hull_meV_per_atom": 17, "magnetic_order": "none"}, "run_times": {"this_property": ["Our DFT code, r²SCAN single point with Bader charges (10 atoms, 384 k-points): 37 s on 4 vCPUs (AMD EPYC)."]}}